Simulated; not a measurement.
{"formula": "Sc5Tc2O12", "space_group": "C2/m", "property": "effective masses", "method": {"name": "r²SCAN without spin–orbit coupling or phonons, as the bare bands' conductivity masses, averaged over each edge's carriers at 300 K", "program": "The DFT code and BoltzTraP2 26.3.1", "known_error": "We have no test on magnets or on bands as narrow as its holes', whose masses depend strongly on the functional, and whose real carriers often hop as small polarons."}, "notes": ["A carrier's mass is the harmonic mean over directions.", "The distance to the next band is the least at one k-point, among the states within 0.1 eV of the edge.", "A density-of-states mass is that of one band with both spins which would hold as many carriers.", "The moments are held in their order, which a real crystal may have lost at 300 K. Another order, even of nearly the same energy, can halve or double a heavy mass.", "The remaining notes are on the crystal's structure and ground state.", "r²SCAN can choose the wrong magnetic order, or give one to a crystal that really has none."], "caution": "Some of these results are doubtful; see the notes after them.", "values": {"electron_mass_mₑ": 2.7, "electron_masses_by_direction_mₑ": {"along a": 1.2, "along b": 4.9, "normal to the ab plane": 14}, "electron_density_of_states_mass_mₑ": 2.0, "effective_density_of_conduction_states_at_300_K_per_cm3": 7.2e+19, "distance_to_the_next_conduction_band_of_its_spin_eV": 0.0, "distance_to_the_conduction_bottom_of_the_other_spin_eV": 0.41, "hole_mass_mₑ": 5.6, "hole_masses_by_direction_mₑ": {"along a": 2.7, "along b": 8.7, "normal to the ab plane": 20}, "hole_density_of_states_mass_mₑ": 6.2, "effective_density_of_valence_states_at_300_K_per_cm3": 3.8e+20, "distance_to_the_next_valence_band_of_its_spin_eV": 0.0, "distance_to_the_valence_top_of_the_other_spin_eV": 0.2}, "structure": {"cell": {"a": 11.587, "b": 5.452, "c": 7.094, "beta": 107.68}, "sites": [["Sc", "2a", 0, 0, 0], ["Sc", "4i", 0.2983, 0, 0.1395], ["Sc", "4i", 0.3153, 0, 0.6946], ["Tc", "4h", 0, 0.22, 0.5], ["O", "4i", 0.0132, 0, 0.2934], ["O", "4i", 0.4966, 0, 0.6885], ["O", "8j", 0.1503, 0.2522, 0.0631], ["O", "8j", 0.173, 0.254, 0.6033]], "relaxed_in": "r²SCAN", "starting_structure": "a calculated one from the Alexandria database"}, "ground_state": {"method": "r²SCAN", "program": "dft", "energy_above_hull_meV_per_atom": 24, "magnetic_order": "ferrimagnetic", "kind_of_order_is_decided_in_this_method": false}, "notes_on_the_results": {"notes": ["The gap of these bands, 0.24 eV, is well under HSE06's, 1.35, but HSE06 can overstate the gaps of such compounds, so either may be the nearer.", "The real crystal may be a metal, without these band edges.", "The magnetic cell is twice as large as the crystal's primitive cell. That folds the bands, so the next band can be the same one, brought from another wavevector.", "The remaining notes are on the crystal's structure and ground state.", "The magnetic order is undecided, since the runs disagree on how the lowest states rank.", "In its magnetic order, a distortion shifts atoms by up to 0.06 Å, which is averaged out in the structure that is given.", "Without a U, the gap in r²SCAN of a compound with moments on an open d shell can be several times too narrow."]}, "run_times": {"this_property": ["r²SCAN single point with band energies, 6 runs (38 atoms, 120 k-points, spin-polarised): from 28 s (bands at 1 k-point) to 7.4 min (bands at 320 k-points) on 16 vCPUs, summing to 22 min.", "BoltzTraP2, band interpolation and Boltzmann transport (38 atoms, 10 bands, 340 irreducible k-points): 5 s on 4 vCPUs (Intel Xeon).", "Together these used 6.0 vCPU-hours."]}}